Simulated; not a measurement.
{"formula": "Cu2CdGeTeSe3", "space_group": "Cm", "property": "electronic permittivity and Born charges", "method": {"name": "HSE06 perturbation theory, with the ions held, on the structure from r²SCAN+rVV10", "program": "dft", "known_error": "In our tests of HSE06 on 19 crystals without moments, the electronic permittivity was typically 2% from the measured one, and at worst 35% too low."}, "notes": ["The structure's stability wasn't tested in HSE06.", "The remaining notes are on the crystal's structure and ground state.", "The ground state's two gaps alone don't show whether spin–orbit coupling has inverted the bands.", "r²SCAN+rVV10 puts Cu's and Ag's filled d levels too high, so such a compound's gap is typically 0.6 to 1.1 eV too narrow, and can close."], "caution": "Some of these results are doubtful; see the notes after them.", "structure": {"cell": {"a": 8.29, "b": 8.259, "c": 6.937, "beta": 125.91}, "sites": [["Cu", "4b", 0, 0.2365, 0], ["Cd", "2a", 0.4921, 0, 0.4749], ["Ge", "2a", 0.978, 0, 0.4824], ["Te", "2a", 0.3632, 0, 0.7678], ["Se", "2a", 0.8868, 0, 0.7536], ["Se", "4b", 0.3545, 0.2704, 0.2157]], "relaxed_in": "r²SCAN+rVV10", "starting_structure": "a calculated one from the Open Quantum Materials Database"}, "values": {"electronic_permittivity": null, "refractive_index": null, "principal_refractive_indices": null, "birefringence": null, "reflectance_below_the_gap": null, "electronic_polarisability_Å3_per_formula_unit": null, "electronic_permittivity_tensor": null, "born_charges_e": null}, "ground_state": {"method": "r²SCAN+rVV10", "program": "dft", "energy_above_hull_meV_per_atom": 17, "magnetic_order": "none"}, "notes_on_the_results": {"notes": ["The numbers that follow are only as calculated, and are too unsure to count as results. The response to a field didn't converge with the k-points of our usual mesh, and no finer one was run.", "Electronic permittivity ε∞, with the ions held: 8.27 along b, and from 8.38 to 8.85 in the plane of a and c, with a mean of 8.50. Well below the gap and above the vibrations, the mean gives a refractive index of 2.915, and the birefringence is 0.101.", "Born charges in e, as means over directions: Cu +0.92, Cd +2.41 (principal values +1.97, +2.58 and +2.69), Ge +2.55, Te −1.29 (principal values −1.94, −1.14 and −0.79), Se1 −1.85 (principal values −2.47, −1.85 and −1.24), Se2 −1.83 (principal values −2.51, −1.69 and −1.29).", "Where the gap without exact exchange is narrow or closed, as it is here, HSE06's electronic permittivity can be far off.", "Spin–orbit coupling may invert the bands, and these values, which leave it out, could then be far off."]}, "run_times": {"this_property": ["HSE06 single point (8 atoms, 45 k-points): 27 s on 16 vCPUs (AMD EPYC).", "HSE06 DFPT permittivity and Born charges with their ground state (8 atoms, 45 k-points): 19 min on 16 vCPUs (AMD EPYC).", "Together these used 5.3 vCPU-hours."]}}